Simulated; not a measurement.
{"formula": "Sc6IrO12", "space_group": "R-3", "property": "phonon spectrum", "method": {"name": "harmonic phonons by finite displacements in r²SCAN", "program": "The DFT code for the forces and phonopy 4.13 for the interpolation, with our own scripts for the force constants and sums", "known_error": "In our tests of r²SCAN on magnetic insulators, mostly with a U, the highest optical frequency at Γ, without any longitudinal shift, was typically 1% from the measured one and at worst 35% (17 crystals), and the entropy, which lacks the spins' part, up to 22% too low (4)."}, "notes": ["The force constants are from frozen waves at 8 distinct wavevectors, on a superlattice that is at least 12 Å across.", "Its magnetic state has less symmetry than its space group, as has any distortion that comes with it, which can split modes, and where it makes two kinds of one named point, the softer is listed.", "The LO–TO splitting is from Born charges and ε∞ found by perturbation theory with PBEsol+U, on the crystal as relaxed in PBEsol+U, with a U of 2.5 eV on Ir, so the longitudinal modes and the highest frequency are less sure than the rest.", "The sums over the modes are given whether or not the crystal survives to each temperature, and leave out anharmonicity, thermal expansion and the spins' part.", "An instability between the calculated wavevectors could be missed, as could a weak one to a uniform strain.", "The Debye temperature is that of a Debye spectrum with the same mean frequency, and can lie far from the usual one, which rests on the sound waves.", "The dispersion's lines are in the reciprocal axes of the conventional cell, and run from Γ up to the wave that doubles the primitive cell. A point with * is interpolated, which is least sure for the lowest branches, and can make a real mode imaginary. At ζ = 0 the longitudinal modes have their shift for that direction. The moments make some equivalent directions unlike. Each line is only one of those, and its indices don't say which.", "Wavevectors q are in the reciprocal axes of the conventional cell. After ≡ comes the shortest equivalent one.", "The values leave out spin–orbit coupling.", "The remaining notes are on the crystal's structure and ground state.", "With spin–orbit coupling a gap in r²SCAN is usually too narrow, so it needn't be nearer the real one than the gap without.", "The magnetic orders were compared without spin–orbit coupling, which is strong on Ir, and can change which is lowest.", "r²SCAN can choose the wrong magnetic order, or give one to a crystal that really has none."], "caution": "The crystal's structure or ground state is in some doubt; see the notes after the results.", "values": {"has_imaginary_modes": false, "highest_frequency_cm-1": 760, "optical_frequencies_at_gamma_cm-1": [144, 144, 147, 147, 165, 169, 196, 213, 214, 216, 216, 221, 257, 257, 259, 274, 275, 275, 311, 311, 335, 341, 349, 349, 365, 367, 377, 377, 379, 379, 406, 406, 419, 420, 426, 428, 433, 452, 452, 463, 463, 493, 536, 568, 587, 587, 603, 603, 629, 629, 637, 693, 693, 757], "frequencies_at_zone_boundary_cm-1": {"q = (0, 1/2, 1) ≡ (1/2, 1/2, 0)": [63, 100, 110, 133, 134, 158, 161, 164, 169, 191, 193, 217, 217, 218, 236, 237, 243, 274, 277, 280, 297, 302, 315, 323, 337, 341, 348, 353, 357, 368, 369, 374, 385, 390, 408, 424, 430, 432, 436, 449, 453, 483, 483, 489, 507, 551, 578, 580, 581, 596, 627, 654, 674, 678, 689, 741, 753], "q = (0, 0, 3/2) ≡ (0, 1, 1/2)": [81, 105, 106, 120, 139, 147, 147, 169, 170, 203, 203, 212, 212, 220, 237, 238, 242, 242, 264, 270, 308, 315, 315, 322, 322, 335, 361, 365, 365, 374, 379, 379, 388, 395, 395, 400, 428, 428, 430, 462, 462, 472, 478, 478, 524, 559, 559, 572, 572, 597, 620, 655, 706, 706, 709, 709, 750], "q = (1/2, 0, 1/2)": [95, 103, 106, 120, 135, 146, 146, 165, 165, 175, 189, 197, 212, 230, 244, 249, 262, 279, 283, 288, 291, 292, 319, 332, 334, 346, 348, 351, 356, 367, 373, 385, 394, 402, 406, 410, 414, 431, 440, 447, 462, 473, 482, 493, 527, 548, 566, 586, 592, 606, 620, 629, 653, 685, 697, 730, 753]}, "dispersion_cm-1": {"(ζ, 0, 0)": {"ζ = 0": [0, 0, 0, 144, 147, 147, 155, 165, 169, 196, 213, 216, 216, 221, 236, 257, 257, 259, 275, 275, 283, 311, 325, 335, 341, 349, 349, 365, 367, 377, 379, 379, 392, 406, 419, 420, 424, 426, 428, 433, 452, 452, 463, 493, 536, 568, 569, 587, 597, 603, 603, 629, 637, 693, 693, 713, 757], "ζ = 3/4*": [86, 108, 115, 124, 136, 149, 152, 164, 167, 189, 191, 211, 218, 229, 238, 243, 251, 260, 273, 285, 289, 308, 320, 325, 330, 342, 351, 356, 362, 367, 376, 381, 389, 398, 401, 402, 426, 430, 442, 452, 465, 472, 476, 495, 500, 561, 562, 582, 587, 595, 626, 651, 665, 679, 707, 733, 756], "ζ = 3/2": [63, 100, 110, 133, 134, 158, 161, 164, 169, 191, 193, 217, 217, 218, 236, 237, 243, 274, 277, 280, 297, 302, 315, 323, 337, 341, 348, 353, 357, 368, 369, 374, 385, 390, 408, 424, 430, 432, 436, 449, 453, 483, 483, 489, 507, 551, 578, 580, 581, 596, 627, 654, 674, 678, 689, 741, 753]}, "(ζ, ζ, 0)": {"ζ = 0": [0, 0, 0, 144, 147, 147, 155, 165, 169, 196, 213, 216, 216, 221, 236, 257, 257, 259, 275, 275, 283, 311, 325, 335, 341, 349, 349, 365, 367, 377, 379, 379, 392, 406, 419, 420, 424, 426, 428, 433, 452, 452, 463, 493, 536, 568, 569, 587, 597, 603, 603, 629, 637, 693, 693, 713, 757], "ζ = 1/3*": [60, 95, 103, 126, 139, 153, 161, 166, 172, 182, 199, 206, 217, 226, 234, 245, 258, 260, 267, 280, 299, 309, 320, 322, 336, 340, 347, 353, 360, 366, 373, 380, 389, 400, 412, 417, 420, 434, 439, 446, 448, 469, 487, 495, 511, 549, 574, 581, 585, 599, 623, 647, 665, 681, 692, 732, 758], "ζ = 1/2": [63, 100, 110, 133, 134, 158, 161, 164, 169, 191, 193, 217, 217, 218, 236, 237, 243, 274, 277, 280, 297, 302, 315, 323, 337, 341, 348, 353, 357, 368, 369, 374, 385, 390, 408, 424, 430, 432, 436, 449, 453, 483, 483, 489, 507, 551, 578, 580, 581, 596, 627, 654, 674, 678, 689, 741, 753]}, "(0, 0, ζ)": {"ζ = 0": [0, 0, 0, 144, 144, 147, 147, 169, 169, 196, 213, 214, 216, 216, 221, 257, 257, 259, 275, 275, 285, 311, 311, 341, 347, 349, 349, 367, 377, 377, 379, 379, 406, 406, 419, 420, 421, 427, 433, 452, 452, 463, 463, 493, 514, 568, 575, 587, 587, 603, 603, 629, 629, 691, 693, 693, 757], "ζ = 3/4*": [108, 113, 113, 133, 133, 142, 159, 163, 163, 183, 183, 203, 225, 225, 242, 248, 248, 260, 280, 280, 291, 321, 321, 327, 342, 342, 356, 357, 357, 370, 370, 371, 388, 402, 402, 403, 425, 425, 456, 456, 470, 478, 481, 481, 494, 567, 567, 584, 596, 596, 605, 652, 652, 672, 721, 722, 752], "ζ = 3/2": [81, 105, 106, 120, 139, 147, 147, 169, 170, 203, 203, 212, 212, 220, 237, 238, 242, 242, 264, 270, 308, 315, 315, 322, 322, 335, 361, 365, 365, 374, 379, 379, 388, 395, 395, 400, 428, 428, 430, 462, 462, 472, 478, 478, 524, 559, 559, 572, 572, 597, 620, 655, 706, 706, 709, 709, 750]}}, "density_of_states": {"bin_width_cm-1": 40, "percent_of_modes": [0, 1, 4, 6, 7, 7, 7, 7, 9, 9, 9, 6, 4, 2, 6, 3, 3, 4, 3]}, "mean_frequency_cm-1": 374, "mean_frequency_by_element_cm-1": {"Sc": 271, "Ir": 204, "O": 440}, "debye_temperature_of_the_mean_frequency_K": 717, "widest_gap_cm-1": 9, "branch_groups": [{"branches": 56, "range_cm-1": [0, 741], "kinetic_energy_percent": {"O": 63, "Sc": 32}}, {"branches": 1, "range_cm-1": [750, 760], "kinetic_energy_percent": {"O": 98}}], "zero_point_energy_meV_per_atom": 69.5, "vibrational_free_energy_meV_per_atom": {"50 K": 69, "100 K": 68, "200 K": 61, "298 K": 47, "600 K": -31, "1000 K": -191}, "vibrational_entropy_J_per_K_mol_atoms": {"50 K": 0.7, "100 K": 3.3, "200 K": 10.4, "298 K": 17.1, "600 K": 32.0, "1000 K": 44.1}, "isochoric_heat_capacity_J_per_K_mol_atoms": {"50 K": 1.8, "100 K": 6.4, "200 K": 14.5, "298 K": 18.8, "600 K": 23.1, "1000 K": 24.2}, "isochoric_specific_heat_at_298_K_J_per_g_K": 0.546, "mean_on_site_force_constant_N_per_m": {"Sc": 234, "Ir": 733, "O": 208}, "rms_displacement_along_one_axis_at_298_K_Å": {"Sc": 0.07, "Ir": 0.052, "O": 0.08}, "rms_displacement_along_one_axis_at_0_K_Å": {"Sc": 0.042, "Ir": 0.025, "O": 0.055}, "rms_displacement_by_axis_at_298_K_Å": {"Sc": {"c": 0.067, "perpendicular to c": 0.072}, "Ir": {"c": 0.051, "perpendicular to c": 0.052}, "O": {"c": 0.075, "perpendicular to c": 0.082}}}, "structure": {"cell": {"a": 9.237, "c": 8.721}, "sites": [["Sc", "18f", 0.0343, 0.2498, 0.64], ["Ir", "3a", 0, 0, 0], ["O", "18f", 0.0271, 0.188, 0.8816], ["O", "18f", 0.0252, 0.2177, 0.3953]], "relaxed_in": "r²SCAN", "starting_structure": "a calculated one from the Alexandria database"}, "ground_state": {"method": "r²SCAN", "program": "dft", "energy_above_hull_meV_per_atom": 4, "magnetic_order": "antiferromagnetic"}, "notes_on_the_results": {"notes": ["The optical frequencies at Γ are without the shift of the longitudinal modes, which takes none above the highest.", "The zone's boundary is listed only where a wave doubles the cell. The softest mode there has 57% of its kinetic energy on Sc and 43% on O. O moves furthest.", "The forces are those of its calculated antiferromagnetic order at 0 K.", "The remaining notes are on the crystal's structure and ground state.", "The ground state's band edges weren't searched for again with spin–orbit coupling, so its gap with that may be too wide.", "Without a U, the gap in r²SCAN of a compound with moments on an open d shell can be several times too narrow."]}, "run_times": {"this_property": ["r²SCAN single point, 271 runs (spin-polarised): from 54 s to 5.6 min (both of those: 38 atoms, 144 k-points) on 16 vCPUs, summing to 10 h.", "PBEsol+U single point, 3 runs (38 atoms, spin-polarised): from 12 s (24 k-points) to 36 s (108 k-points) on 16 vCPUs (AMD EPYC), summing to 82 s.", "PBEsol+U relaxation (38 atoms, 60 k-points, spin-polarised, 6 steps): 36 s on 16 vCPUs (AMD EPYC).", "PBEsol+U single point with band energies, 2 runs (38 atoms, 108 k-points, spin-polarised): 44 s (bands at 29 k-points) and 86 s (bands at 175 k-points) on 16 vCPUs (AMD EPYC).", "PBEsol+U DFPT permittivity and Born charges with their ground state (38 atoms, 108 k-points, 144-point k-mesh for the field's response in a reduced basis, spin-polarised): 18 min on 32 vCPUs (Intel Xeon).", "phonopy, phonon spectrum and thermal properties from given force constants (19 atoms): 7 s on 4 vCPUs (AMD EPYC).", "phonopy, phonon density of states from given force constants (19 atoms): 4 s on 4 vCPUs (AMD EPYC).", "phonopy, phonon dispersion from given force constants (19 atoms): 2 s on 4 vCPUs (AMD EPYC).", "Together these used 176 vCPU-hours."]}}